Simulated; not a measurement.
{"formula": "InGaSeS2", "space_group": "Cmc2_1", "property": "effective masses", "method": {"name": "r²SCAN+rVV10 without spin–orbit coupling or phonons, as the bare bands' conductivity masses, averaged over each edge's carriers at 300 K", "program": "The DFT code and BoltzTraP2 26.3.1", "known_error": "In our tests against HSE06 with spin–orbit coupling, r²SCAN's mean masses were 8% off for the electrons of 12 semiconductors and 13% off for the holes of nine, which were mostly too light."}, "notes": ["The layers lie in the ac plane.", "A carrier's mass is the harmonic mean over directions.", "The distance to the next band is the least at one k-point, among the states within 0.1 eV of the edge.", "Coordinates of k are in the reciprocal axes of the conventional cell.", "The remaining notes are on the crystal's structure and ground state.", "The gap in r²SCAN+rVV10 is typically 20 to 30% too narrow, by our tests."], "values": {"electron_mass_mₑ": 0.22, "electron_masses_by_direction_mₑ": {"along a": 0.22, "along c": 0.22, "along b": 0.23}, "electron_mass_within_layers_mₑ": 0.22, "electron_density_of_states_mass_mₑ": 0.21, "effective_density_of_conduction_states_at_300_K_per_cm3": 2.4e+18, "conduction_bottom_at": "Γ", "distance_to_the_next_conduction_band_eV": 0.6, "hole_mass_mₑ": 1.0, "hole_masses_by_direction_mₑ": {"along b": 0.63, "along a": 1.4, "along c": 1.5}, "hole_mass_within_layers_mₑ": 1.4, "hole_density_of_states_mass_mₑ": 2.3, "effective_density_of_valence_states_at_300_K_per_cm3": 8.5e+19, "valence_top_at": "near k = (0.33, 1, 0)", "distance_to_the_next_valence_band_eV": 0.17}, "structure": {"cell": {"a": 3.846, "b": 19.529, "c": 6.216}, "sites": [["In", "4a", 0, 0.1689, 0], ["Ga", "4a", 0, 0.3827, 0.0529], ["Se", "4a", 0, 0.0609, 0.7096], ["S", "4a", 0, 0.2794, 0.2396], ["S", "4a", 0, 0.3914, 0.6948]], "relaxed_in": "r²SCAN+rVV10", "starting_structure": "a calculated one, made by putting other elements into a structure from the Materials Project or the Crystallography Open Database and relaxing it with the learned potential PET-OMat"}, "ground_state": {"method": "r²SCAN+rVV10", "program": "dft", "energy_above_hull_meV_per_atom": 0, "magnetic_order": "none"}, "run_times": {"this_property": ["r²SCAN+rVV10 single point with band energies, 6 runs (10 atoms, 40 k-points): from 11 s (bands at 62 k-points) to 23 s (bands at 320 k-points) on 16 vCPUs (AMD EPYC), summing to 1.7 min.", "r²SCAN+rVV10 single point with band energies (10 atoms, 40 k-points, bands at 1 k-point): 12 s on 4 vCPUs (AMD EPYC).", "BoltzTraP2, band interpolation and Boltzmann transport (10 atoms, 6 bands, 713 irreducible k-points): 32 s on 4 vCPUs (Intel Xeon).", "Together these used 30 vCPU-minutes."]}}